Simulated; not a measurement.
{"formula": "C8H20AuF6N4P", "space_group": "C2/m", "property": "effective masses", "method": {"name": "r²SCAN+rVV10 without spin–orbit coupling or phonons, as the bare bands' conductivity masses, averaged over each edge's carriers at 300 K", "program": "The DFT code and BoltzTraP2 26.3.1"}, "notes": ["A carrier's mass is the harmonic mean over directions.", "The distance to the next band is the least at one k-point, among the states within 0.1 eV of the edge.", "Spin–orbit coupling on its heavy atoms can change the masses markedly.", "Values are capped at 50 mₑ. A heavier mass is only rough, and the interpolation's noise can make it far too light.", "Coordinates of k are in the reciprocal axes of the conventional cell.", "The remaining notes are on the crystal's structure and ground state.", "In a crystal of molecules, the gap in r²SCAN+rVV10 was typically 35 to 45% narrower than by G₀W₀ in our tests."], "caution": "Some of these results are doubtful; see the notes after them.", "structure": {"cell": {"a": 12.133, "b": 6.965, "c": 8.543, "beta": 98.71}, "sites": [["N", "4i", 0.2128, 0, 0.2189], ["N", "4i", 0.2412, 0, 0.9623], ["H", "4i", 0.1139, 0, 0.768], ["H", "4i", 0.2039, 0, 0.4584], ["H", "4i", 0.2963, 0, 0.253], ["H", "4i", 0.4021, 0, 0.9077], ["H", "8j", 0.0942, 0.1279, 0.3433], ["H", "8j", 0.1118, 0.3722, 0.9169], ["H", "8j", 0.2364, 0.1272, 0.7392], ["Au", "2a", 0, 0, 0], ["C", "4i", 0.1464, 0, 0.3473], ["C", "4i", 0.1694, 0, 0.0662], ["C", "4i", 0.2046, 0, 0.792], ["C", "4i", 0.3616, 0, 0.0127], ["P", "2d", 0, 0.5, 0.5], ["F", "4i", 0.4166, 0, 0.6306], ["F", "8j", 0.075, 0.3358, 0.5993]], "relaxed_in": "r²SCAN+rVV10", "starting_structure": "a measured one from the Crystallography Open Database"}, "values": {"electron_mass_mₑ": 2.4, "electron_masses_by_direction_mₑ": {"along b": 1.5, "along a": 1.8, "normal to the ab plane": "over 50"}, "electron_density_of_states_mass_mₑ": 5.0, "effective_density_of_conduction_states_at_300_K_per_cm3": 2.8e+20, "conduction_bottom_at": "near k = (0, 0.65, 0)", "distance_to_the_next_conduction_band_eV": 1.46, "hole_mass_mₑ": 5.2, "hole_masses_by_direction_mₑ": {"along b": 2.3, "along a": 8.2, "normal to the ab plane": "over 50"}, "hole_density_of_states_mass_mₑ": 5.4, "effective_density_of_valence_states_at_300_K_per_cm3": 3.2e+20, "valence_top_at": "zone-boundary point k = (1, 0, 0)", "distance_to_the_next_valence_band_eV": 0.25}, "ground_state": {"method": "r²SCAN+rVV10", "program": "dft", "energy_above_hull_meV_per_atom": 154, "magnetic_order": "none"}, "notes_on_the_results": {"notes": ["Electrons, whose edge lies at a point near k = (0, 0.65, 0): 1.46 mₑ along b, 1.81 along a and 55 normal to the ab plane, with a harmonic mean of 2.39. Their density-of-states mass, with all bands and valleys, is 5.03 mₑ. At the edge's own wavevector, the next band lies 1.57 eV higher. Among the states within 0.1 eV of the edge, that vertical distance falls to about 1.46 eV.", "Holes, whose edge lies at the zone-boundary point k = (1, 0, 0): 2.29 mₑ along b, 8.16 along a and 58 normal to the ab plane, with a harmonic mean of 5.20. Their density-of-states mass, with all bands and valleys, is 5.43 mₑ. At the edge's own wavevector, the next band lies 0.48 eV lower. Among the states within 0.1 eV of the edge, that vertical distance falls to about 0.25 eV.", "The remaining notes are on the crystal's structure and ground state.", "Its volume ends 5% smaller than in the measured structure from which it began. The calculation leaves out thermal and zero-point expansion."], "on_the_method": {"known_error": "We have no test on crystals of molecules or on bands as narrow as its holes', whose masses depend strongly on the functional, and whose real carriers often hop as small polarons."}}, "run_times": {"this_property": ["r²SCAN+rVV10 single point with band energies, 5 runs (40 atoms, 30 k-points): from 9 s (bands at 46 k-points) to 42 s (bands at 320 k-points) on 16 vCPUs (AMD EPYC), summing to 2.1 min.", "BoltzTraP2, band interpolation and Boltzmann transport (40 atoms, 3 bands, 532 irreducible k-points): 5 s on 4 vCPUs (AMD EPYC).", "Together these used 35 vCPU-minutes."]}}